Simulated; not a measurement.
{"formula": "Tl2CeP2S7", "space_group": "P2_1/c", "property": "relaxed structure and ground state", "method": {"name": "revPBE", "program": "dft", "in_general": "The crystal is relaxed with density functional theory in a plane-wave PAW code, using revPBE, a GGA functional, with spin. DFT starts from a learned potential's guess (PET-MAD or PET-OMat) where that lies near the starting structure, and from the starting structure too where the guess goes far. A few collinear magnetic orders are tried wherever a moment survives, and the relaxation keeps the starting symmetry unless such an order lowers it. All this is at 0 K, for perfectly ordered crystals, without zero-point energy, spin–orbit coupling, a Hubbard U or long-range dispersion forces.", "caveats": ["Spin–orbit coupling, which is left out, may narrow or close this gap. In our tests on 202 insulators with thallium, pooled over methods from PBE and r²SCAN to hybrids and G₀W₀, it took 0.15 eV off the gap in the median, and up to 1.0."]}, "notes": ["Ce's 4f electrons are in the valence. Functionals often place such levels poorly, and we haven't tested revPBE on them."], "caution": "Some of these results are doubtful; see the notes after them.", "structure": {"cell": {"a": 10.245, "b": 6.893, "c": 22.98, "beta": 112.02}, "sites": [["Tl", "4e", 0.217, 0.0245, 0.3319], ["Tl", "4e", 0.2263, 0.5258, 0.5017], ["Ce", "4e", 0.3412, 0.0285, 0.6621], ["P", "4e", 0.0091, -0.0022, 0.4518], ["P", "4e", 0.4519, 0.5165, 0.3302], ["S", "4e", 0.0883, 0.2524, 0.5918], ["S", "4e", 0.104, 0.7304, 0.0972], ["S", "4e", 0.2481, -0.0023, 0.767], ["S", "4e", 0.2182, 0.0074, 0.4698], ["S", "4e", 0.4154, 0.0621, 0.2183], ["S", "4e", 0.4845, 0.7469, 0.3917], ["S", "4e", 0.5033, 0.2346, 0.884]], "relaxed_in": "revPBE", "starting_structure": "a measured one from the Crystallography Open Database", "before_relaxation": {"space_group": "P2_1/c", "cell": {"a": 9.27, "b": 6.675, "c": 20.486, "beta": 108.41}, "sites": [["Tl", "4e", 0.1752, 0.008, 0.313], ["Tl", "4e", 0.2458, 0.5123, 0.4899], ["Ce", "4e", 0.3383, 0.0226, 0.6518], ["P", "4e", 0.0329, 0.0063, 0.4533], ["P", "4e", 0.4324, 0.5118, 0.3349], ["S", "4e", 0.0519, 0.2447, 0.6005], ["S", "4e", 0.0733, 0.7485, 0.0998], ["S", "4e", 0.2194, 0.0004, 0.7659], ["S", "4e", 0.2609, 0.0204, 0.4885], ["S", "4e", 0.4106, 0.0529, 0.2159], ["S", "4e", 0.4497, 0.7477, 0.3991], ["S", "4e", 0.4736, 0.238, 0.8943]]}}, "values": {"volume_Å3_per_atom": 31.34, "density_g_per_cm3": 3.69, "formation_energy_eV_per_atom": -0.739, "band_gap_eV": 0.29, "least_direct_gap_eV": 0.29, "magnetic_order": "ferromagnetic", "net_spin_moment_μB_per_formula_unit": 1.0, "largest_atomic_spin_moment_μB": 0.98}, "measured": ["Measured at 175 K: a = 9.270 Å, b = 6.675 Å, c = 20.486 Å and β = 108.41° (McGuire et al., Chemistry of Materials, 2005; COD 4000520). The relaxed volume is 25.1% larger. In the measured cell, the relaxed fractional coordinates put the farthest atom 0.47 Å from its measured place. One Ce atom's 8 nearest S in the measured crystal lie at a mean of 2.99 Å, and in the relaxed one the same atoms lie at a mean of 3.12 Å. One Ce atom's 2 nearest P in the measured crystal lie at a mean of 3.51 Å, and in the relaxed one the same atoms lie at a mean of 3.59 Å. Either the calculation or the measurement may be at fault, since published coordinates are often much less sure than the cell."], "notes_on_the_results": {"notes": ["Relaxed Tl₂CeP₂S₇: space group P2_1/c, 48 atoms in the primitive cell, 31.34 Å³ per atom, 3.69 g/cm³", "Neighbours: Tl1 has 4 S (3 at 3.17 to 3.20 and 1 at 3.68 Å) [TlS₄, all to one side, with angles of 59 to 121°; 2 more S at 3.87 to 3.95 Å]. Tl2 has 8 S at 3.35 to 3.87 Å [2 more S at 4.55 to 4.65 Å]. Ce has 7 S at 2.91 to 3.08 Å. P1 has 3 S (1 at 2.03, 1 at 2.05 and 1 at 2.06 Å) and 1 P at 2.29 Å. P2 has 4 S (1 at 2.05, 1 at 2.07 and 2 at 2.08 Å). S1 and S7 have 1 P at 2.06 to 2.08 Å, 1 Ce at 2.93 to 3.01 Å and 2 Tl at 3.19 to 3.49 Å. S2 and S6 have 1 P at 2.05 to 2.07 Å, 1 Ce at 2.93 to 2.96 Å and 2 Tl (1 at 3.20 to 3.36 and 1 at 3.59 to 3.87 Å). S3 has 1 P at 2.05 Å, 1 Ce at 2.91 Å and 1 Tl at 3.68 Å. S4 has 1 P at 2.03 Å and 3 Tl (1 at 3.17, 1 at 3.39 and 1 at 3.64 Å). S5 has 1 P at 2.08 Å and 2 Ce at 3.00 and 3.08 Å. The shortest Tl–P distance is 3.87 Å.", "DFT ends in this structure from a learned potential's guess, which lay near the starting structure.", "Formation energy: −0.739 eV per atom, from hcp Tl (space group P6_3/mmc), fcc Ce (space group Fm-3m), black P (space group Cmce; measured enthalpies usually start from red P or else from white P, which lies higher) and orthorhombic S₈ (space group Fddd).", "Magnetism: undecided, since the lowest states are too close to rank with confidence. One has opposed spins and no net moment, and the results here are for another, which is ferromagnetic, with a net moment of 1.00 μB per formula unit (μ₀M = 0.031 T). The moments within atomic spheres, whose radii are about 0.4 of each atom's shortest bond and so grow with it, are Ce 0.98 μB.", "No state is clearly lower than this one, of those found from 19 collinear starts. On the structure relaxed from parallel spins, rougher runs with fewer k-points give the states these energies in meV per Ce, by the share of Ce–Ce pairs that are opposed: none at 5.37 Å, all at 8.11 Å and none at 9.21 Å, −1.7; all at 5.37 Å, all at 8.11 Å and none at 9.21 Å, −1.4; half at 5.37 Å, all at 8.11 Å and all at 9.21 Å, −0.7; parallel, 0. With each relaxed and with the full k-points, the best other state lies 0.1 meV per Ce lower. That is within these runs' error, and here parallel spins are shown. In the rougher runs, an opposed order at +1.9 meV per Ce has a gap in revPBE that is 0.06 eV wider than parallel spins'. The list leaves out further states, from 0.0 up.", "Band gap (revPBE): 0.29 eV, direct, at Γ. Both edges belong to the majority spin. The valence bands are as high at the zone-boundary point k = (0.5, 0, 0), to within 0.01 eV. Spin–orbit coupling, which is left out, may narrow or close this gap. In our tests on 202 insulators with thallium, pooled over methods from PBE and r²SCAN to hybrids and G₀W₀, it took 0.15 eV off the gap in the median, and up to 1.0. Here k is in the reciprocal axes of the conventional cell."]}, "run_times": {"this_calculation": ["The learned potential PET-MAD, first guess at the structure, which DFT may not use (48 atoms): 18 s on 4 vCPUs (AMD EPYC).", "revPBE single point, 23 runs (spin-polarised): from 35 s (48 atoms, 8 k-points, light settings) to 15 min (48 atoms, 32 k-points, light settings) on 16 vCPUs, summing to 86 min.", "revPBE single point (48 atoms, 8 k-points, light settings): 52 s on 4 vCPUs (Intel Xeon).", "revPBE single point, 2 runs (spin-polarised, light settings): 4.7 min (48 atoms, 36 k-points) and 13 min (96 atoms, 16 k-points) on 32 vCPUs (AMD EPYC).", "revPBE relaxation, 7 runs (spin-polarised): from 5.2 min (48 atoms, 32 k-points, 5 steps) to 60 min (96 atoms, 15 k-points, 11 steps) on 16 vCPUs, summing to 2.6 h.", "revPBE single point with band energies, 2 runs (48 atoms, 32 k-points, spin-polarised): 4.2 min (bands at 40 k-points) and 4.3 min (bands at 32 k-points) on 16 vCPUs (AMD EPYC).", "Together these used 76 vCPU-hours."]}}